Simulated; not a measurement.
{"series": "Core levels after a step on several surfaces: MgCp₂ dissociates at its bond to Cp", "what_changes": "the surface", "about": "These values are gathered from the members' own records, and the series may have further members that aren't given here. A pair of members is compared in the methods that have both. The methods disagree on it if two put it in opposite orders, each by more than any stated margin, and it's otherwise too close to tell if one is within that margin. Signs are counted likewise. A percentage is null where the mean size is within the margin. Agreement between methods doesn't show that they're right.", "quantities": [{"quantity": "Mg 2p3/2 binding energy from the clean face's vacuum level, in eV", "methods_and_checks": ["Plane-wave PAW DFT in VASP 6.6.1, as the difference of total energies with and without a core hole, corrected on a surface for the hole's periodic images. Each functional takes the same structure, which r²SCAN+rVV10 in our DFT code relaxed, mostly from a learned potential's proposal. Each element's binding energies are tied to one measured line, so the functionals' agreement on their size shows little, and it's their changes between members that test them. The runs have a frozen core, and on our test molecules r²SCAN's 2p shifts of Al, Si, P and S were on average 6 to 7% larger than all-electron PySCF's, by up to 0.6 eV, and some metals' were off by as large a share or more. A small shift whose initial- and final-state parts nearly cancel can be off by a larger one. A member with unlike atoms of an element gives the sort that its note names. Unless the quantity names an element, that atom can be of another element from one member to the next, as the one that binds comes first. Outside metals each face has its own zero, its vacuum level, so a change of binding energy between faces includes that of their potentials, and spectra wouldn't show it as it stands. Members can differ in their site and coverage, and their own records have the known errors."], "members": [{"member": "bare Ge(100), with buckled dimers (p(2×2))", "note": "2p3/2 of Mg in C5H5Mg, bonded to 5 C, and to 2 Ge of the surface; its sort is unchecked against measurements", "r²SCAN": 55.06, "HSE06": 55.04, "PBEsol": 54.81}, {"member": "bare Si(100), with buckled dimers (p(2×2))", "note": "2p3/2 of Mg in C5H5Mg, bonded to 5 C, and to 2 Si of the surface; its sort is unchecked against measurements", "r²SCAN": 55.18, "HSE06": 55.21, "PBEsol": 54.97}], "agreement": {"margin": 0.1, "all methods": {"on_each_member's_sign": {"agree": 2, "disagree": 0}, "on_each_pair's_order": {"agree": 1, "disagree": 0}}, "HSE06 against r²SCAN": {"on_each_member's_sign": {"agree": 2, "disagree": 0}, "on_each_pair's_order": {"agree": 1, "disagree": 0}, "mean_difference": 0.005, "mean_absolute_difference_as_percent_of_the_mean_size": 0.0, "mean_absolute_difference_in_changes_between_members_as_percent_of_their_mean_size": 41.7}, "PBEsol against r²SCAN": {"on_each_member's_sign": {"agree": 2, "disagree": 0}, "on_each_pair's_order": {"agree": 1, "disagree": 0}, "mean_difference": -0.23, "mean_absolute_difference_as_percent_of_the_mean_size": 0.4, "mean_absolute_difference_in_changes_between_members_as_percent_of_their_mean_size": 33.3}}}, {"quantity": "C 1s binding energy from the clean face's vacuum level, in eV", "methods_and_checks": ["Plane-wave PAW DFT in VASP 6.6.1, as the difference of total energies with and without a core hole, corrected on a surface for the hole's periodic images. Each functional takes the same structure, which r²SCAN+rVV10 in our DFT code relaxed, mostly from a learned potential's proposal. Each element's binding energies are tied to one measured line, so the functionals' agreement on their size shows little, and it's their changes between members that test them. The runs have a frozen core, and on our test molecules r²SCAN's 2p shifts of Al, Si, P and S were on average 6 to 7% larger than all-electron PySCF's, by up to 0.6 eV, and some metals' were off by as large a share or more. A small shift whose initial- and final-state parts nearly cancel can be off by a larger one. A member with unlike atoms of an element gives the sort that its note names. Unless the quantity names an element, that atom can be of another element from one member to the next, as the one that binds comes first. Outside metals each face has its own zero, its vacuum level, so a change of binding energy between faces includes that of their potentials, and spectra wouldn't show it as it stands. Members can differ in their site and coverage, and their own records have the known errors."], "members": [{"member": "bare Ge(100), with buckled dimers (p(2×2))", "note": "1s of C in C5H5, bonded to H and 2 C, and to Ge of the surface; its sort is unchecked against measurements", "r²SCAN": 289.39, "HSE06": 289.41, "PBEsol": 289.36}, {"member": "bare Si(100), with buckled dimers (p(2×2))", "note": "1s of C in C5H5, bonded to H and 2 C, and to Si of the surface; its own record has a doubt; its sort is unchecked against measurements. Its energy was slow to settle, probably as electrons drifted into a level that the hole pulls down, so every functional's value may include some or all of that transfer.", "HSE06": 290.11, "PBEsol": 289.95}]}, {"quantity": "shift from the substrate's own line, of a surface atom that the species has changed, in eV", "methods_and_checks": ["Plane-wave PAW DFT in VASP 6.6.1, as the difference of total energies with and without a core hole, corrected on a surface for the hole's periodic images. Each functional takes the same structure, which r²SCAN+rVV10 in our DFT code relaxed, mostly from a learned potential's proposal. Each element's binding energies are tied to one measured line, so the functionals' agreement on their size shows little, and it's their changes between members that test them. The runs have a frozen core, and on our test molecules r²SCAN's 2p shifts of Al, Si, P and S were on average 6 to 7% larger than all-electron PySCF's, by up to 0.6 eV, and some metals' were off by as large a share or more. A small shift whose initial- and final-state parts nearly cancel can be off by a larger one. A member with unlike atoms of an element gives the sort that its note names. Unless the quantity names an element, that atom can be of another element from one member to the next, as the one that binds comes first. Outside metals each face has its own zero, its vacuum level, so a change of binding energy between faces includes that of their potentials, and spectra wouldn't show it as it stands. Members can differ in their site and coverage, and their own records have the known errors."], "members": [{"member": "bare Ge(100), with buckled dimers (p(2×2))", "note": "3d5/2 of surface Ge bonded to 3 Ge, and to C of the species; its sort is unchecked against measurements", "r²SCAN": 0.36, "HSE06": 0.42, "PBEsol": 0.32}, {"member": "bare Si(100), with buckled dimers (p(2×2))", "note": "2p3/2 of surface Si bonded to 3 Si, and to C of the species; its sort is unchecked against measurements", "r²SCAN": 0.61, "HSE06": 0.69, "PBEsol": 0.57}], "agreement": {"margin": 0.1, "all methods": {"on_each_member's_sign": {"agree": 2, "disagree": 0}, "on_each_pair's_order": {"agree": 1, "disagree": 0}}, "HSE06 against r²SCAN": {"on_each_member's_sign": {"agree": 2, "disagree": 0}, "on_each_pair's_order": {"agree": 1, "disagree": 0}, "mean_difference": 0.07, "mean_absolute_difference_as_percent_of_the_mean_size": 14.4, "mean_absolute_difference_in_changes_between_members_as_percent_of_their_mean_size": 8.0}, "PBEsol against r²SCAN": {"on_each_member's_sign": {"agree": 2, "disagree": 0}, "on_each_pair's_order": {"agree": 1, "disagree": 0}, "mean_difference": -0.04, "mean_absolute_difference_as_percent_of_the_mean_size": 8.2, "mean_absolute_difference_in_changes_between_members_as_percent_of_their_mean_size": 0.0}}}]}